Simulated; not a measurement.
{"formula": "Rb3NaU3Se8", "space_group": "C2/m", "property": "effective masses", "method": {"name": "r²SCAN+rVV10 without spin–orbit coupling or phonons, as the bare bands' conductivity masses, averaged over each edge's carriers at 300 K", "program": "The DFT code and BoltzTraP2 26.3.1"}, "notes": ["A carrier's mass is the harmonic mean over directions.", "The distance to the next band is the least at one k-point, among the states within 0.1 eV of the edge.", "A density-of-states mass is that of one band with both spins which would hold as many carriers.", "The moments are held in their order, which a real crystal may have lost at 300 K. Another order, even of nearly the same energy, can halve or double a heavy mass.", "Values are capped at 50 mₑ. A heavier mass is only rough, and the interpolation's noise can make it far too light.", "In reality an actinide's 5f bands are much changed by spin–orbit coupling and by correlation, which are left out, so the figures for any edge that is made of them are only a rough guide.", "Coordinates of k are in the reciprocal axes of the conventional cell.", "The remaining notes are on the crystal's structure and ground state.", "A partly filled 5f shell has several states in r²SCAN, and a calculation can end in one that is up to 0.1 eV per atom above the lowest, with another gap and another ranking of the magnetic orders.", "The ground state's moments on uranium are the spins alone, without the orbital moments that spin–orbit coupling brings. The real moments on uranium, and their order, may be quite different, or they may vanish.", "r²SCAN puts the filled 5f levels of uranium too high and the empty ones too low, so the real gap may be much wider than r²SCAN's.", "r²SCAN+rVV10 can choose the wrong magnetic order, or give one to a crystal that really has none."], "caution": "Some of these results are doubtful; see the notes after them.", "structure": {"cell": {"a": 14.622, "b": 8.477, "c": 9.374, "beta": 122.03}, "sites": [["Rb", "2a", 0, 0, 0], ["Rb", "4e", 0.25, 0.25, 0], ["Na", "2d", 0, 0.5, 0.5], ["U", "2c", 0, 0, 0.5], ["U", "4f", 0.25, 0.25, 0.5], ["Se", "4i", 0.2337, 0, 0.6961], ["Se", "4i", 0.2606, 0, 0.3065], ["Se", "8j", 0.0229, 0.2355, 0.309]], "relaxed_in": "r²SCAN+rVV10", "starting_structure": "a calculated one from the Alexandria database"}, "values": {"electron_mass_mₑ": 3.4, "electron_masses_by_direction_mₑ": {"along a": 1.6, "along b": 4.0, "normal to the ab plane": "over 50"}, "electron_density_of_states_mass_mₑ": 5.6, "effective_density_of_conduction_states_at_300_K_per_cm3": 3.3e+20, "conduction_bottom_at": "near k = (0.97, 0.34, −0.17)", "distance_to_the_next_conduction_band_of_its_spin_eV": 0.0, "distance_to_the_conduction_bottom_of_the_other_spin_eV": 1.08, "hole_mass_mₑ": 11, "hole_masses_by_direction_mₑ": {"along b": 6.2, "along a": 8.8, "normal to the ab plane": "over 50"}, "hole_density_of_states_mass_mₑ": 5.7, "effective_density_of_valence_states_at_300_K_per_cm3": 3.4e+20, "valence_top_at": "Γ", "distance_to_the_next_valence_band_of_its_spin_eV": 0.01, "distance_to_the_valence_top_of_the_other_spin_eV": 1.18}, "ground_state": {"method": "r²SCAN+rVV10", "program": "dft", "energy_above_hull_meV_per_atom": 8, "magnetic_order": "ferromagnetic", "kind_of_order_is_decided_in_this_method": false}, "notes_on_the_results": {"notes": ["Electrons, whose edge lies at a point near k = (0.97, 0.34, −0.17): 1.57 mₑ along a, 4.00 along b and 180 normal to the ab plane, with a harmonic mean of 3.37. Their density-of-states mass, that of one band with both spins which would hold as many carriers as all their valleys do, is 5.58 mₑ. At the edge's own wavevector, the next band of its spin lies 0.14 eV higher. Among the states within 0.1 eV of the edge, that vertical distance falls to zero. The other spin's edge lies about 1.08 eV higher.", "Holes, whose edge lies at Γ: 6.17 mₑ along b, 8.79 along a and 410 normal to the ab plane, with a harmonic mean of 10.8. Their density-of-states mass, that of one band with both spins which would hold as many carriers as all their valleys do, is 5.67 mₑ. At the edge's own wavevector, the next band of its spin lies 0.04 eV lower. Among the states within 0.1 eV of the edge, that vertical distance falls to about 0.01 eV. The other spin's edge lies about 1.18 eV lower.", "HSE06 puts the conduction bottom at zone-boundary point k = (1, 0, −0.5), so the electrons' masses may differ from these.", "The gap of these bands, 0.42 eV, is well under HSE06's, 2.23, so their edges may be other states than the real ones, or have other shapes.", "The remaining notes are on the crystal's structure and ground state.", "The magnetic order is undecided, since the lowest states are too close to rank with confidence."], "on_the_method": {"known_error": "We have no test on magnets or on bands as narrow as its electrons' and holes', whose masses depend strongly on the functional, and whose real carriers often hop as small polarons."}}, "run_times": {"this_property": ["r²SCAN+rVV10 single point with band energies, 6 runs (15 atoms, 84 k-points, spin-polarised): from 33 s (bands at 1 k-point) to 2.6 min (bands at 278 k-points) on 16 vCPUs (Intel Xeon), summing to 10 min.", "BoltzTraP2, band interpolation and Boltzmann transport (15 atoms, 8 bands, 535 irreducible k-points): 4 s on 4 vCPUs (AMD EPYC).", "Together these used 2.7 vCPU-hours."]}}